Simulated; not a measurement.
{"film": "amorphous In–Zn oxide (In:Zn = 1:2)", "defect": "one added H", "method": "Plane-wave PAW DFT in VASP 6.6.1, with the potentials In_d, Ga_d_GW, Zn, O and H, at 450 eV, in a periodic amorphous cell of about 72 metal atoms, made self-consistent at the one k-point (¼, ¼, ¼). Each run begins with a rough one in PBEsol, which in a charged cell gives a BRMIX warning, as it starts from neutral atoms. Every run is a single point at a structure that r²SCAN relaxed in our DFT code, in a cell that a learned potential had quenched. A defect's structure is a minimum from a search about one site. It needn't be the lowest there, nor its charge the stable one. The cell has one defect for about 100 O, and a uniform background cancels any charge. Its O are matched to the perfect film's by the least movement, which also names any vacant site, and a distance from the defect is from the nearest of that site and its H. r²SCAN and LAK are meta-GGAs, and HSE06 is a screened hybrid. A quadrupole coupling, as NMR sees it, is C_Q = eQV_zz/h, where V_zz is the largest principal value in size of the electric field gradient at the nucleus, with the atoms at rest and no spin. η is that tensor's asymmetry, from 0 to 1, and near 1 the sign of C_Q means little. Q is 2.85783 for ²H, −25.58 for ¹⁷O, 772 for ¹¹⁵In, 107 for ⁷¹Ga and 122 for ⁶⁷Zn, in mb (Pyykkö, Mol. Phys. 116, 1328, 2018), the last good to 8%. The cores are frozen, so their polarisation is left out. The atoms described are any H, any hydroxyl's O, the nearest metal to any H on metal and, where electrons are trapped, the nearby metal or pair of metals whose spheres gain most s electrons in r²SCAN. Beside an H, those must also match the metals that hold the electrons in our DFT code. If that leaves no O or no metal, the most changed one is added, which is that within 4 Å whose 1s level the defect moves most, up or down. In, Ga and Zn count as bonded to O within 2.65, 2.35 and 2.5 Å, and to H within 2.45, 2.2 and 2.25, and H to O within 1.3.", "film's_making": "The film is modelled by 7 cubic, periodic and stoichiometric cells of 156 atoms, with no surface and no hydrogen of their own. A learned potential cooled each from a melt, at 10 K/ps from 1,900 to 700 K, at no pressure. 1 more of this film's cells was dropped for beginning to crystallise. r²SCAN relaxed the cells to zero pressure, though a cube keeps a shear stress of about 1 GPa, and aged them: it put a vacancy (neutral, and +2) or a proton at each O, or a hydride beside each metal atom, relaxed, undid that and relaxed again, and kept any form that was over 0.04 eV lower with no O–O or metal–metal bond. A wider search can still find lower ones. A sputtered or ALD film isn't made so, and its structure may differ.", "known_errors": "Against PySCF's r²SCAN with all electrons in 11 small molecules, the gradients at In, Ga and Zn were on average 10 to 12% too small with the usual potentials, and 2 to 4% with semicore ones, which free the next s and p shells. With either they were about 4% too small at O, and 3% too large at H. In four cells of amorphous InGaZnO₄, semicore potentials raised In's by 10%, Ga's by 9% and Zn's by 4%. No value here is corrected for that. In five defects' cells with the usual potentials, a cutoff of 600 eV or four k-points moved an element's in r²SCAN by under 1% on average. No larger cell was tried, and no second code has repeated a film.", "lab_check": "Against seven measured couplings of Zn, Ga and O in crystalline oxides and hydroxides, r²SCAN's median miss was 20%, which misses our bar of 15%, LAK's 20% and HSE06's 18%. r²SCAN's were 20 to 26% too small at three Ga, 43% at the one Zn, and up to 17% too large at three O. With semicore potentials, which we tried afterwards, its median miss was 18%. We found none at In or H, or in a film.", "series": "Quadrupole couplings: added H atoms in amorphous In–Zn oxide (In:Zn = 1:2)", "cell": {"name": "cell 6, site 130", "atoms_with_no_defect": "In24 Zn48 O84", "side_Å": 12.61, "film's_density_g/cm³": 6.17}, "charge": "+1", "hydrogen_is": "a hydroxyl", "atoms_within_4_Å_of_the_defect_or_described_below,_by_their_numbers_in_this_cell,_xyz_in_Å": "H 156: 0.00 0.00 0.00; O 130: 0.71 -0.50 0.55; O 149: -0.69 0.85 -1.06; Zn 63: 1.82 1.05 0.96; Zn 36: -0.69 -0.73 -2.15; Zn 68: 0.78 1.98 -1.48; Zn 33: 1.21 -2.30 -0.24; Zn 49: 0.22 -1.26 2.30; O 79: -1.82 -1.94 -1.06; Zn 40: -2.46 1.65 -0.71; O 112: 2.58 1.41 -0.81; O 120: 0.55 -2.30 -2.22; O 127: 0.98 2.13 2.39; In 22: -2.83 -1.68 0.76; O 122: -1.65 -1.52 2.62; O 150: -3.42 0.28 0.45; O 94: 0.66 -3.08 1.51", "nuclei": [{"nucleus": "²H of atom 156", "is": "a hydroxyl's H", "neighbours_(and_how_many_O_each_metal_has)": "nearest O at 1.028 and 1.52 Å; its O has Zn at 1.95 Å (4 O), Zn at 1.97 Å (4 O), Zn at 2.03 Å (4 O)", "C_Q_MHz": {"r²SCAN": 0.136, "LAK": 0.131, "HSE06": 0.135}, "η": {"r²SCAN": 0.07, "LAK": 0.08, "HSE06": 0.07}}, {"nucleus": "¹⁷O of atom 130", "is": "a hydroxyl's O", "neighbours_(and_how_many_O_each_metal_has)": "Zn at 1.95 Å (4 O), Zn at 1.97 Å (4 O), Zn at 2.03 Å (4 O); H at 1.028 Å", "from_the_defect_Å": 1.03, "in_the_perfect_film": "Zn at 1.86 Å (4 O), Zn at 1.90 Å (4 O), Zn at 1.90 Å (4 O)", "moved_from_there_Å": 0.09, "in_the_perfect_film_in_r²SCAN": {"C_Q_MHz": -2.96, "η": 0.95}, "C_Q_MHz": {"r²SCAN": -3.35, "LAK": -3.6, "HSE06": -3.4}, "η": {"r²SCAN": 0.79, "LAK": 0.67, "HSE06": 0.8}}, {"nucleus": "⁶⁷Zn of atom 63", "is": "the most changed metal within 4 Å", "neighbours": "O at 1.95, 1.96, 1.98 and 1.99 Å; nearest metal Zn at 2.81 Å", "from_the_defect_Å": 2.31, "in_the_perfect_film": "O at 1.86, 2.00, 2.02 and 2.03 Å; nearest metal Zn at 2.75 Å", "moved_from_there_Å": 0.13, "in_the_perfect_film_in_r²SCAN": {"C_Q_MHz": 29.3, "η": 0.69}, "C_Q_MHz": {"r²SCAN": 28.5, "LAK": 29.0, "HSE06": 28.7}, "η": {"r²SCAN": 0.11, "LAK": 0.11, "HSE06": 0.12}}], "other_atoms_within_4_Å": {"columns": "the atom (and its neighbours), its distance from the defect in Å, C_Q in MHz in the perfect film in r²SCAN, the same here in r²SCAN, LAK and HSE06, and η here in r²SCAN", "rows": ["O 149 (Zn3) 1.52 4.95 3.01 2.84 3.09 0.32", "Zn 36 (4 O) 2.38 -26.4 15.2 15.6 -15.7 0.96", "Zn 68 (4 O) 2.59 26.6 24.9 25.4 25.4 0.35", "Zn 33 (4 O) 2.61 -30.0 25.3 25.9 25.8 0.78", "Zn 49 (4 O) 2.63 26.0 20.7 21.0 21.0 0.46", "O 79 (In3Zn) 2.86 -2.18 -2.28 -2.17 -2.45 0.93", "Zn 40 (4 O) 3.05 29.7 28.1 28.7 28.3 0.27", "O 112 (In2Zn2) 3.05 5.52 5.53 5.11 5.81 0.58", "O 120 (InZn3) 3.25 2.19 1.32 -1.25 1.45 0.98", "O 127 (In2Zn2) 3.35 2.42 2.52 2.30 2.56 0.64", "In 22 (5 O) 3.37 282 -287 -286 -304 0.91", "O 122 (InZn3) 3.45 1.70 1.67 1.51 1.79 0.35", "O 150 (In2Zn2) 3.46 -2.04 -2.06 -1.84 -2.26 0.96", "O 94 (InZn4) 3.49 1.44 -1.48 -1.47 -1.50 0.77"]}, "run_times": ["r²SCAN ground state, with core levels and field gradients, in VASP, 2 runs (156 to 157 atoms): 397 to 755 s each on 16 vCPUs (AMD EPYC).", "LAK ground state, with core levels and field gradients, in VASP (157 atoms): 588 s on 16 vCPUs (Intel Xeon).", "HSE06 ground state, with core levels and field gradients, in VASP (157 atoms): 2,716 s on 16 vCPUs (AMD EPYC)."]}